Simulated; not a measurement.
{"material": "amorphous Ta₅₄Ba₃₁Zr₁₅ oxide", "family": "optical oxide films and glasses", "design": {"base": "Ta", "second": "Zr", "second_percent": 15, "third": "Ba", "third_percent": 31, "fourth": null, "fourth_percent": 0}, "nominal_atomic_percent": {"Ba": 10.47, "O": 66.22, "Ta": 18.24, "Zr": 5.07}, "method": "One cell of this glass, which learned potentials quenched from the melt and DFT then relaxed. One cell's values scatter about the glass's. Springs kept the hot anions from pairing. So fast a quench leaves more disorder than a real glass has, and the composition may really crystallise or unmix. VASP then calculated the cells in r²SCAN+rVV10 at one k-point, without spin. A cell counts as relaxed if no force is over 0.15 eV/Å. A learned potential proposes how the ions follow a strain or a field, and directions in which it slides are pinned. That can leave one cell's modulus a fifth too high. The moduli are Voigt's averages, an upper bound. Neighbours are counted within 1.32 times the cation's usual distance to its three nearest anions, and their means are over the cations. The mean bond length averages each kind of bond's median. The formation energy is from the elements' crystals and molecules, whose runs had their own cutoff and k-meshes, with no correction. The electrons' responses are plain r²SCAN's. The spectrum is of independent electrons on a finer mesh, with the empty bands raised by HSE06's shift. Tauc's line is fitted where α is 30,000 to 200,000 per cm, and no gap is given where it ends well below the cells' lowest transitions. The index is at 633 nm, from ε∞ in a finite field, with that spectrum's dispersion.", "check_against_measurements": {"summary": "Against measurements on dense films and bulk glasses of oxides and oxynitrides, this method's mean error, and its root-mean-square error in a change, were: density 1% low and 5% (45 cases); Young's modulus 18% low and 21% (29 cases); index 1% high and 3% (34 cases); dielectric constant κ 3% low and 37% (76 cases); Tauc gap 13% low and 23% (31 cases, and 1 with no value). Over amorphous materials of all sorts, they were 1% high and 2% for 50 bond lengths, and 1% high and 13% for 53 coordination numbers. No formation energy or thermal conductivity was compared.", "properties": {"density": {"bar": "met", "least_change_taken_as_resolved": "12%"}, "Young's modulus": {"bar": "missed, with an error in a change of 21% (23% among films), against a bar of 11% and 64% for predicting no change", "least_change_taken_as_resolved": "26%"}, "refractive index": {"bar": "missed, with an error in a change of 4.1% among films, against a bar of 3.5% and 19% for predicting no change", "least_change_taken_as_resolved": "7%"}, "dielectric constant κ": {"bar": "missed, with an error in a change of 37% (45% among films), against a bar of 15% and 90% for predicting no change", "least_change_taken_as_resolved": "57%"}, "Tauc gap": {"bar": "missed, with an error in a change of 23%, against a bar of 9% and 39% for predicting no change", "least_change_taken_as_resolved": "26%"}, "mean bond length": {"bar": "missed, with an error in a change of 2.7% among films, against a bar of 2% and 22% for predicting no change", "least_change_taken_as_resolved": "4%"}, "mean coordination number": {"bar": "missed, with an error in a change of 13% (15% among films), against a bar of 10% and 69% for predicting no change", "least_change_taken_as_resolved": "17%"}}}, "atoms_in_the_cell": {"Ba": 10, "O": 65, "Ta": 18, "Zr": 5}, "density_g_per_cm3": 6.62, "youngs_modulus_gpa": 60.885, "mean_coordination": 6.455, "mean_bond_length_angstrom": 2.312, "formation_energy_ev_per_atom": -3.259, "static_dielectric_constant": 14.852, "refractive_index": 1.955, "tauc_gap_ev": 5.279, "bulk_modulus_gpa": 56.957, "shear_modulus_gpa": 23.03, "electronic_dielectric_constant": 3.698, "hse06_gap_between_levels_at_gamma_ev": 5.168, "failures": [], "structure_from_the_learned_potential": {"cubic_cell_side_angstrom": 11.592, "positions_angstrom": {"Ba": [[1.781, 9.29, 2.958], [9.833, 10.412, 10.344], [5.047, 7.654, 9.447], [5.329, 6.305, 2.692], [7.712, 2.257, 0.542], [1.624, 4.867, 3.632], [1.093, 10.778, 7.225], [0.393, 4.409, 7.19], [6.233, 2.459, 4.423], [9.115, 10.736, 3.139]], "O": [[5.87, 10.101, 8.548], [4.361, 8.665, 3.863], [3.629, 6.213, 4.865], [1.932, 4.058, 9.88], [5.871, 7.907, 0.649], [2.209, 1.138, 5.364], [7.594, 8.089, 10.101], [4.016, 3.502, 3.204], [10.71, 8.677, 3.706], [8.194, 4.942, 9.945], [1.464, 1.941, 7.834], [5.63, 3.324, 10.602], [8.275, 9.827, 0.734], [10.751, 3.833, 9.554], [10.203, 4.184, 0.538], [3.763, 5.636, 11.292], [3.618, 0.13, 7.388], [10.197, 7.657, 9.109], [0.9, 10.888, 0.079], [1.046, 6.873, 7.771], [2.442, 7.685, 10.22], [0.625, 9.417, 9.45], [0.258, 11.563, 3.099], [10.416, 5.757, 2.792], [9.087, 6.738, 11.478], [5.07, 9.212, 6.191], [3.341, 2.869, 0.347], [1.1, 8.236, 0.583], [0.415, 6.093, 10.637], [4.975, 0.168, 4.758], [9.426, 5.425, 7.718], [8.029, 1.17, 6.121], [1.29, 4.892, 0.989], [4.554, 4.679, 8.66], [5.253, 0.029, 10.919], [8.828, 1.794, 3.643], [2.689, 3.83, 6.236], [8.041, 2.255, 9.55], [5.342, 1.47, 1.832], [7.269, 6.692, 7.848], [3.186, 10.321, 9.592], [8.188, 7.208, 2.178], [10.008, 0.642, 0.878], [2.124, 8.935, 5.648], [7.384, 10.186, 5.241], [11.39, 3.015, 4.721], [7.382, 3.904, 7.583], [3.958, 6.923, 7.259], [4.959, 2.934, 6.741], [9.939, 2.688, 7.276], [8.642, 6.863, 5.256], [8.969, 10.682, 8.036], [7.635, 4.549, 1.767], [2.769, 6.822, 2.066], [6.142, 10.344, 2.614], [10.851, 0.639, 5.422], [1.514, 2.209, 2.657], [0.646, 2.265, 11.471], [6.203, 0.903, 8.206], [6.141, 5.265, 5.555], [0.034, 6.355, 5.175], [3.493, 9.629, 0.618], [3.136, 0.216, 2.01], [8.697, 4.009, 5.31], [3.958, 2.072, 9.026]], "Ta": [[3.531, 2.158, 2.025], [9.135, 5.509, 1.382], [9.477, 2.131, 5.353], [10.245, 6.996, 4.233], [2.076, 9.562, 10.977], [9.058, 3.55, 8.693], [0.325, 4.017, 11.052], [0.708, 1.401, 4.333], [3.11, 1.98, 7.117], [2.102, 6.525, 0.388], [0.51, 7.483, 9.326], [8.569, 6.637, 9.255], [3.813, 3.959, 10.342], [4.717, 11.447, 9.051], [7.676, 8.112, 0.527], [3.695, 8.005, 5.678], [5.629, 10.116, 4.501], [7.883, 5.438, 6.321]], "Zr": [[6.007, 2.856, 8.638], [7.392, 11.066, 7.173], [4.287, 5.017, 6.529], [0.278, 0.816, 1.191], [4.87, 11.059, 1.226]]}}, "structure_relaxed_by_dft": {"cubic_cell_side_angstrom": 11.54, "positions_angstrom": {"Ba": [[1.74, 9.227, 2.947], [9.806, 10.376, 10.305], [5.058, 7.631, 9.441], [5.224, 6.213, 2.712], [7.7, 2.21, 0.563], [1.518, 4.883, 3.619], [0.847, 10.772, 7.153], [0.338, 4.437, 7.094], [6.193, 2.511, 4.42], [9.076, 10.733, 3.148]], "O": [[5.989, 10.036, 8.503], [4.321, 8.597, 3.894], [3.516, 6.182, 4.888], [1.953, 4.057, 9.792], [5.923, 7.781, 0.739], [2.183, 1.102, 5.363], [7.602, 8.07, 10.126], [3.977, 3.532, 3.221], [10.64, 8.668, 3.611], [8.177, 4.891, 9.929], [1.381, 1.895, 7.827], [5.635, 3.297, 10.57], [8.26, 9.792, 0.776], [10.721, 3.817, 9.454], [10.166, 4.038, 0.501], [3.764, 5.605, 11.286], [3.567, 0.106, 7.424], [10.166, 7.637, 9.079], [0.951, 10.847, 0.06], [1.059, 6.846, 7.687], [2.44, 7.604, 10.167], [0.665, 9.386, 9.39], [0.287, 11.5, 3.071], [10.462, 5.659, 2.717], [9.091, 6.676, 11.435], [4.954, 9.226, 6.208], [3.327, 2.867, 0.356], [1.083, 8.194, 0.542], [0.402, 6.047, 10.577], [4.97, 0.205, 4.754], [9.368, 5.429, 7.686], [7.992, 1.211, 6.047], [1.265, 4.816, 0.97], [4.572, 4.68, 8.637], [5.266, 0.005, 10.868], [8.752, 1.854, 3.559], [2.631, 3.785, 6.247], [8.013, 2.196, 9.481], [5.331, 1.48, 1.855], [7.215, 6.679, 7.856], [3.317, 10.114, 9.557], [8.364, 7.18, 2.256], [9.999, 0.628, 0.865], [2.024, 8.924, 5.639], [7.352, 10.122, 5.257], [11.318, 3.023, 4.677], [7.346, 3.904, 7.543], [3.941, 6.91, 7.263], [4.904, 2.917, 6.725], [9.889, 2.681, 7.198], [8.498, 6.913, 5.208], [9.115, 10.707, 7.931], [7.611, 4.52, 1.775], [2.69, 6.782, 2.075], [6.1, 10.267, 2.635], [10.756, 0.655, 5.332], [1.492, 2.233, 2.638], [0.697, 2.193, 11.309], [6.167, 0.895, 8.112], [6.074, 5.259, 5.54], [11.37, 6.356, 5.098], [3.502, 9.557, 0.664], [3.104, 0.239, 2.002], [8.65, 4.069, 5.264], [3.926, 2.093, 9.01]], "Ta": [[3.524, 2.17, 2.038], [9.158, 5.394, 1.347], [9.431, 2.205, 5.266], [10.045, 7.0, 4.061], [2.104, 9.497, 10.929], [9.008, 3.518, 8.636], [0.354, 3.956, 10.945], [0.713, 1.4, 4.297], [3.047, 1.957, 7.136], [2.076, 6.453, 0.373], [0.542, 7.45, 9.259], [8.554, 6.602, 9.251], [3.825, 3.936, 10.298], [4.755, 11.326, 8.991], [7.719, 8.054, 0.599], [3.598, 7.988, 5.692], [5.585, 10.076, 4.532], [7.82, 5.49, 6.301]], "Zr": [[5.985, 2.836, 8.593], [7.467, 11.06, 7.13], [4.231, 5.0, 6.517], [0.326, 0.825, 1.167], [4.854, 11.013, 1.24]]}}, "run_times": ["melt and quench on the learned potential PET-MAD-S 1.6 (with VASP's single points, to correct its pressure), 6 runs (98 to 100 atoms): 6,639 to 11,992 s each on 4 vCPUs (AMD EPYC, Intel Xeon).", "r²SCAN+rVV10 relaxation in VASP, 6 runs (98 to 100 atoms): 743 to 2,245 s each on 16 vCPUs (AMD EPYC, Intel Xeon).", "r²SCAN response to a field in VASP, 4 runs (98 to 100 atoms): 1,295 to 3,207 s each on 16 vCPUs (AMD EPYC, Intel Xeon).", "r²SCAN+rVV10 force constants in VASP, 4 runs (98 to 100 atoms): 757 to 1,261 s each on 16 vCPUs (AMD EPYC).", "r²SCAN+rVV10 elastic constants in VASP, 6 runs (98 to 100 atoms): 1,028 to 1,860 s each on 16 vCPUs (AMD EPYC, Intel Xeon).", "HSE06 levels in VASP, 4 runs (98 to 100 atoms): 237 to 541 s each on 16 vCPUs (AMD EPYC).", "r²SCAN optical spectrum in VASP, 4 runs (98 to 100 atoms): 1,011 to 1,642 s each on 16 vCPUs (AMD EPYC)."]}